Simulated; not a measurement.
{"formula": "Y8Sn3Te4Se", "space_group": "R-3m", "property": "orbital make-up of the electronic states", "method": {"name": "r²SCAN+rVV10, with Löwdin's projections of the states", "program": "our DFT code", "known_error": "In our tests on 61 crystals, our DFT code and VASP agreed within 0.05 eV on a centre and 1 point on a share nine times in ten, but another choice of orbitals often changes a share by 10 to 60% of itself, and typically moves a centre by 0.1 eV, or by 0.3 for an early metal's d and 0.7 for a metal's p."}, "notes": ["Our DFT code projects the states on free atoms' orbitals, made orthogonal by Löwdin's method, and our own script averages over energy, so counts and shares are approximate.", "A shell's centre is the mean energy of the middle 80% of its filled states, over all its element's atoms, and its marks are the means around their 10% and 90% points. Its count includes its share of the bonds, so a formally empty shell has one too.", "Energies are from the Fermi level, and states are counted down to −17 eV. A shell may have gaps between its marks, so its centre is a mean and needn't be a level. Weight in a distant band can pull a mark far out, and the centre too.", "Densities of states are of both spins, and are converged to about 5%, except beside narrow peaks and in dips. Those at the Fermi level are averaged over about 0.1 eV, so beside a steep edge they take in its tail.", "The rest of the states lies in shells that aren't named, such as most elements' outer s, or in no orbital, as between the atoms. Most metals' empty p shells aren't projected on, so their neighbours' counts and shares take in part of that weight.", "The d shell of Y is wide enough to take in part of the neighbours' states, so its weight in the filled states and at the Fermi level can be too high.", "These states are calculated without spin–orbit coupling, which would split Se 4p, Sn 5p and Te 5p."], "values": {"filled_shells": {"Y 4d": {"electrons_per_atom": 2.0, "centre_eV": -2.97, "lower_mark_eV": null, "upper_mark_eV": -0.7}, "Sn 5s": {"electrons_per_atom": 1.3, "centre_eV": -7.56, "lower_mark_eV": -8.0, "upper_mark_eV": -6.2}, "Sn 5p": {"electrons_per_atom": 3.3, "centre_eV": -1.89, "lower_mark_eV": -3.6, "upper_mark_eV": -1.0}, "Te 5s": {"electrons_per_atom": 1.6, "centre_eV": -12.52, "lower_mark_eV": -12.8, "upper_mark_eV": -12.1}, "Te 5p": {"electrons_per_atom": 4.6, "centre_eV": -4.18, "lower_mark_eV": -5.3, "upper_mark_eV": -2.9}, "Se 4p": {"electrons_per_atom": 4.7, "centre_eV": -4.77, "lower_mark_eV": -5.5, "upper_mark_eV": -3.7}}, "states_at_the_fermi_level_per_eV_per_atom": 0.25, "mean_states_per_eV_per_atom_in_ranges_from_the_fermi_level": {"−1.5 to 0 eV": 0.3, "−0.3 to 0 eV": 0.22, "0 to 0.3 eV": 0.33, "0 to 1.5 eV": 0.56}, "shares_at_the_fermi_level_percent": {"Y 4d": 80, "Sn 5p": 7, "Te 5p": 5, "Se 4p": 1, "the rest": 6}, "states_at_the_fermi_level_per_eV_per_atom_of_its_element": {"Y 4d": 0.41, "Sn 5s": 0.002, "Sn 5p": 0.1, "Te 5s": 0.002, "Te 5p": 0.055, "Se 4p": 0.04}}, "structure": {"cell": {"a": 8.666, "c": 21.366}, "sites": [["Y", "6c", 0, 0, 0.2456], ["Y", "18h", 0.1665, 0.8335, 0.5774], ["Sn", "9d", 0.5, 0, 0.5], ["Te", "3a", 0, 0, 0], ["Te", "9e", 0.5, 0, 0], ["Se", "3b", 0, 0, 0.5]], "relaxed_in": "r²SCAN+rVV10", "starting_structure": "a calculated one from the Alexandria database"}, "ground_state": {"method": "r²SCAN+rVV10", "program": "our DFT code", "energy_above_hull_meV_per_atom": 7, "magnetic_order": "none"}, "notes_on_the_results": {"notes": ["Part of Y 4d lies far down, among the s bands, which pull its lower mark down to −7.9 eV, so that isn't given as a value.", "Within 1.5 eV of the Fermi level the density of states, per eV and atom and averaged over about 0.1 eV, is highest (0.97) at the upper end of that range. Within 1.5 eV of the Fermi level it is lowest (0.10) at −0.65 eV."]}, "run_times": {"this_property": ["Our DFT code, r²SCAN+rVV10 single point with density of states (16 atoms, 5×5×5 k-mesh, 10×10×10 k-mesh for the density of states): 56 s on 16 vCPUs (AMD EPYC)."]}}